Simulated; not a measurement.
{"formula": "KY3F10", "space_group": "Fm-3m", "property": "point defect", "of": {"defect": "interstitial H"}, "method": {"name": "HSE06 supercell at one k-point, with the atoms held where r²SCAN left them after a search in PBEsol, and corrected for its size", "program": "VASP 6.6.1, with our DFT code for the band gap and the permittivities, and pydefect 0.10.1 for the correction", "known_error": "Hydrogen's levels were 0.09 eV from measured ones on average in eight semiconductors, though in wide gaps it came out deep where a shallow state is also seen."}, "notes": ["Charges from +1 to −1 were calculated, in a supercell of 112 atoms whose images lie 11.5 Å apart. There, at one mean-value k-point, away from Γ, VASP relaxed twelve defect structures with PBEsol, and then, with r²SCAN, the best at each charge that the defect held. A relaxation stops, often at its first step in the second functional, once it is predicted to gain under 4 meV more in the first or 8 meV in the second, and that gain is counted. One that runs out of steps may have up to 50 meV left. The size correction (after Kumagai and Oba) uses a static permittivity of 9.4.", "Only its likeliest places were calculated, so a lower one may have been missed. Only the nearest neighbours are listed, so longer bonds may be left out.", "The remaining notes are on the crystal's structure and ground state.", "The gap of a halide in r²SCAN is typically 25 to 35% too narrow, by our tests."], "caution": "Some of these results are doubtful; see the notes after them.", "values": {"host_band_gap_eV": 9.16, "stable_charges": [1, -1], "transition_levels": [{"charges": "+1/-1", "above_valence_band_eV": 6.01, "below_conduction_band_eV": 3.15}]}, "structure": {"cell": {"a": 11.54}, "sites": [["K", "8c", 0.25, 0.25, 0.25], ["Y", "24e", 0.2599, 0, 0], ["F", "32f", 0.3879, 0.3879, 0.3879], ["F", "48h", 0, 0.1659, 0.1659]], "relaxed_in": "r²SCAN", "starting_structure": "a measured one from the Crystallography Open Database"}, "ground_state": {"method": "r²SCAN", "program": "our DFT code", "energy_above_hull_meV_per_atom": 0, "magnetic_order": "none"}, "notes_on_the_results": {"notes": ["VASP then ran HSE06 on three of the defect's structures and on the perfect cell, with the atoms held. Those are the states that were stable in r²SCAN or might become so, and the hybrid hasn't tested any other charge. The valence-band top is the perfect cell's highest level, moved by r²SCAN's step from its k-point to the true top, and the gap of 9.2 eV is HSE06's by our DFT code.", "As the Fermi level rises through the gap, the defect's charge goes from +1 to −1. (+1/−1) lies 6.01 eV above the valence-band top and 3.15 eV below the conduction-band bottom. It takes more than one electron at once (negative U), and there the charge 0 lies 1.08 eV higher.", "Counting from the valence-band top, the study from r²SCAN's energies, in the same gap, has (+1/−1) at 5.84 eV.", "At a charge of +1, it has 2 F at 1.13 Å. At a charge of −1, it has 5 Y at 2.51 to 3.05 Å and 12 F at 2.63 to 3.06 Å.", "HSE06 often makes so wide a gap too narrow, by a few tenths of an eV or, in the widest, by over 2 eV, so levels may lie further from one edge or both than is given, and one just inside the true gap may be missed."]}, "run_times": {"this_property": ["Our DFT code, r²SCAN single point (28 atoms, 3×3×3 k-mesh): 7 s on 4 vCPUs (AMD EPYC).", "Our DFT code, HSE06 single point (28 atoms, 16 k-points): 31 s on 16 vCPUs (AMD EPYC).", "Our DFT code, r²SCAN single point with band energies (28 atoms, 4×4×4 k-mesh, bands at 4 k-points): 10 s on 4 vCPUs (AMD EPYC).", "Our DFT code, r²SCAN DFPT Γ-point phonons, permittivity and Born charges with their ground state (28 atoms, 3×3×3 k-mesh, further k-points of its own for the field's response): 38 s on 16 vCPUs (AMD EPYC).", "pydefect, finite-size charge corrections, 14 runs: 2 to 3 s each on 4 vCPUs, summing to 30 s.", "Its runs, timed or not, include those on the perfect crystal, and the semilocal search for the defect's structures."]}}